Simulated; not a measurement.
{"formula": "La2Ru2Zn15", "space_group": "R-3m", "property": "optical response and colour of a metal", "method": {"name": "r²SCAN", "program": "dft", "known_error": "In our tests on 21 metals, its reflectance near 633 nm missed the measured one by 4 percentage points in the median, but by 19 to 28 in copper, TiN and AuAl₂, and in an earlier test by 38 in VN."}, "notes": ["The spectrum is that of independent particles, without local fields or spin–orbit coupling. The free electrons' damping isn't calculated, but taken as 0.1 eV. The transitions between bands are smeared by 0.1 eV, and their lifetimes, which would smooth peaks and dips, are left out.", "A reflectance is a flat surface's at normal incidence, and the colour is that of its mirror reflection in daylight. They and ε are means over polarisations. The film is free-standing and has that mean ε, and the sunlight is AM1.5G. The sphere is far smaller than the wavelength, and a value for a range is a mean over photon energy.", "r²SCAN misplaces the f levels of La, so the transitions from or to them are unreliable.", "The lowest plasmon is taken as the first energy at which ε₁ rises through zero with an ε₂ under 2, or under 5 if that zero is sharp. The strongest peak of energy loss can lie far higher. Over 8 eV ε₁ often grazes zero, so the plasmon can be many eV wide, and another zero could have counted. Its energy hasn't been tested against measurement."], "structure": {"cell": {"a": 9.026, "c": 12.97}, "sites": [["La", "6c", 0, 0, 0.3372], ["Ru", "6c", 0, 0, 0.0995], ["Zn", "9d", 0.5, 0, 0.5], ["Zn", "18f", 0.2812, 0, 0], ["Zn", "18h", 0.1641, 0.8359, 0.1802]], "relaxed_in": "r²SCAN", "starting_structure": "a calculated one from the Alexandria database"}, "values": {"unscreened_plasma_energy_of_free_electrons_eV": 2.7, "least_unscreened_plasma_energy_over_polarisations_eV": 2.32, "polarisation_of_plasmon_and_onset": "along c", "lowest_plasmon_eV": 13.75, "interband_onset_eV": null, "reflectance_percent": {"450 nm": 57, "550 nm": 64, "633 nm": 67, "650 nm": 67}, "permittivity_at_633_nm": {"ε1": -11, "ε2": 24}, "interband_ε2": {"0.5 eV": 111, "0.75 eV": 80, "1 eV": 53, "1.25 eV": 42, "1.5 eV": 32, "2 eV": 23, "3 eV": 12, "5 eV": 9.4}, "plasmonic_quality_−ε1/ε2_at_633_nm": 0.45, "colour_CIELAB": {"L*": 84, "a*": 0, "b*": 6, "C*": 6}, "sunlight_absorbed_by_an_opaque_piece_percent": 34, "daylight_through_a_10_nm_film_percent": 21, "width_of_hyperbolic_range_eV": 0.0, "absorption_of_a_small_sphere_in_water_um2_per_um3": {"400 to 700 nm": 16, "700 to 1350 nm": 3.7}, "mean_interband_ε2_from_800_to_2500_nm": 60}, "ground_state": {"method": "r²SCAN", "program": "dft", "energy_above_hull_meV_per_atom": 20, "magnetic_order": "none"}, "notes_on_the_results": {"notes": ["The free electrons' plasma energy is 2.70 eV (2.3 across c and 3.3 along c). The plasmon is given for light polarised along c, where the crystal conducts best. With the transitions between bands, the lowest plasmon lies at 13.75 eV, where that polarisation's ε₁ rises through zero and ε₂, with the free electrons' part, is 0.81.", "For light polarised along c, the ε₂ of the transitions between bands is already over 1 at 0.3 eV, the lowest energy that is looked at, so no onset is given. A clear window, in which it stays under 1 just above the plasmon, is looked for only where the plasmon lies under 5 eV.", "At 633 nm, depending on the polarisation, it reflects 65% across c and 70% along c, a contrast of 5 points.", "The absorption of a small sphere of it in water has no strong, clear peak between 0.5 and 5 eV, but rises to 57 μm² per μm³ by 5 eV. The sphere's plasmon needs ε₁ near −3.5 and a small ε₂.", "From 0.3 eV, the lowest energy that is looked at, to 0.65 eV, ε₁ is negative for one polarisation and positive for another. But to count as hyperbolic it has to be larger in size than ε₂ in both, and no such range is 0.05 eV wide. Within that stretch it comes nearest at 0.37 eV, where ε is 25 + 130i across c and −36 + 186i along c."]}, "run_times": {"this_property": ["r²SCAN single point with independent-particle optics (19 atoms, 200 k-points, 246 bands, k·p interpolation between the k-points): 4.7 min on 4 vCPUs (Intel Xeon)."]}}